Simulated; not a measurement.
{"material": "amorphous Hf₀.₉Si₀.₁O₂ on 4H-SiC", "family": "amorphous insulators on GaN and silicon carbide", "design": {"channel": "4H-SiC", "host": "Hf", "guest": "Si", "share": 0.1, "nitrogen": 0}, "what": "one cell of amorphous Hf₀.₉Si₀.₁O₂", "formula": "Hf30O66Si3", "method": "Quenched from the melt with the learned potential PET-MAD, which also gave the vibrations, and relaxed with its cell in r²SCAN (our DFT code). The gap with vibrations is from one snapshot, so its difference from the gap at rest is noisy. A gap is at Γ. It passes over one filled level for every 20 anions, and up to as many empty ones that are spread over fewer than ten atoms. The optical permittivity is from r²SCAN in VASP.", "check_against_measurements": {"summary": "Barriers for holes were compared with 18 photoemission values from three groups, mostly of simple oxides on GaN. A change of insulator within one group's values was 0.63 eV off, against 1.03 eV for predicting no change, but among the metal oxides alone it was hardly better than predicting no change. Barriers for electrons failed the same check (1.6 eV off, no better than no change), and oxynitrides, the interface's own dipole and the other properties are unchecked.", "properties": {"barrier for holes": {"bar": "missed, with an error in a change of 0.63 eV, where 0.5 was allowed and predicting no change gives 1.03", "least_change_taken_as_resolved": "0.65 eV"}}, "failed": {"barrier for electrons": "an error in a change of 1.63 eV, against a bar of 0.50 and 1.60 for predicting no change"}}, "known_limit": "Against 12 measured cases on GaN and SiC, ten of this method's conduction edges were within about 0.8 eV, as often high as low. MgO's was about 3 eV too low, and that of an oxide of Al and Ti 1.5 eV too high. So a change in the barrier for electrons between insulators was no better than predicting none.", "caveats": ["By our own rule, a cell is partly crystallised if its cations' strongest Bragg peak is over half a perfect crystal's. Glassy ones have 0.15 to 0.4 of it, and some lie between.", "The hybrid's gaps of these glasses can miss those of real films by about 2 eV either way. Silica's is 9.9 eV against a measured 8.9 (Afanas'ev and Stesmans, 2000), and MgO's barriers on GaN are 2.3 eV for holes and 0.1 for electrons, against a measured 1.2 and 2.8 (Supardan and colleagues, 2019)."], "quench_ps": 13.8, "partly_crystallised": false, "density_g_cm3": 8.449, "optical_permittivity_zz": 3.996, "gap_ev": {"r2scan": 4.691, "hse06": 5.808, "dielectric_dependent_pbe0": 6.571, "dielectric_dependent_pbe0_with_vibrations": 6.356}, "cations": {"Hf": {"anions_around": 6.5, "median_bond_angstrom": 2.111}, "Si": {"anions_around": 4.0, "median_bond_angstrom": 1.632}}, "largest_force_left_ev_angstrom": 0.061, "structure_from_learned_potential": {"lattice_angstrom": [[10.867, 0.0, 0.0], [0.0, 10.867, 0.0], [0.0, 0.0, 10.867]], "sites_fractional": [["O", 0.6539, 0.422, 0.6425], ["O", 0.8024, 0.8141, 0.2938], ["O", 0.7592, 0.7413, 0.0734], ["Hf", 0.0237, 0.7367, 0.7171], ["Hf", 0.8497, 0.8988, 0.1414], ["O", 0.1709, 0.0526, 0.2724], ["Hf", 0.7394, 0.0209, 0.6612], ["Hf", 0.8235, 0.1907, 0.2907], ["O", 0.453, 0.7129, 0.9001], ["O", 0.3301, 0.9355, 0.5186], ["Hf", 0.1277, 0.8153, 0.9863], ["O", 0.1378, 0.0702, 0.5017], ["O", 0.2368, 0.3962, 0.8966], ["Hf", 0.3438, 0.0274, 0.9827], ["O", 0.4429, 0.3287, 0.808], ["O", 0.1312, 0.0134, 0.0012], ["O", 0.7347, 0.9543, 0.0008], ["Si", 0.3402, 0.7579, 0.8216], ["O", 0.5065, 0.951, 0.0782], ["O", 0.9203, 0.0652, 0.1456], ["Hf", 0.3542, 0.4371, 0.3654], ["Hf", 0.3298, 0.1091, 0.4207], ["O", 0.275, 0.1146, 0.821], ["O", 0.424, 0.998, 0.2995], ["O", 0.156, 0.6886, 0.5828], ["O", 0.4132, 0.3922, 0.1854], ["O", 0.0449, 0.8912, 0.8262], ["O", 0.5558, 0.5399, 0.3073], ["Hf", 0.6734, 0.6793, 0.2492], ["O", 0.7348, 0.6371, 0.4292], ["Hf", 0.5989, 0.9739, 0.4035], ["O", 0.1517, 0.6328, 0.083], ["Hf", 0.6083, 0.4044, 0.1887], ["O", 0.7586, 0.9254, 0.5005], ["Hf", 0.6307, 0.3319, 0.8154], ["Hf", 0.284, 0.2912, 0.7115], ["Hf", 0.4032, 0.9902, 0.6917], ["O", 0.6031, 0.6861, 0.6404], ["O", 0.2839, 0.8941, 0.8533], ["Hf", 0.3076, 0.7513, 0.5084], ["O", 0.5596, 0.9788, 0.5951], ["O", 0.5248, 0.1472, 0.4289], ["Hf", 0.6293, 0.2706, 0.5197], ["Hf", 0.824, 0.589, 0.9787], ["Hf", 0.5891, 0.5566, 0.5136], ["Hf", 0.9852, 0.1822, 0.5564], ["O", 0.9565, 0.09, 0.3807], ["O", 0.0109, 0.8114, 0.1307], ["O", 0.7925, 0.1735, 0.5013], ["O", 0.7777, 0.4266, 0.8916], ["O", 0.2484, 0.4159, 0.5802], ["O", 0.5015, 0.9689, 0.852], ["O", 0.9735, 0.6816, 0.9061], ["O", 0.8467, 0.6808, 0.6575], ["O", 0.9897, 0.6305, 0.4004], ["O", 0.6985, 0.6643, 0.8609], ["Hf", 0.597, 0.8166, 0.9613], ["Hf", 0.1105, 0.5288, 0.9108], ["O", 0.9769, 0.8569, 0.5925], ["O", 0.3623, 0.1599, 0.606], ["Hf", 0.8655, 0.3009, 0.0076], ["O", 0.9142, 0.0883, 0.7083], ["O", 0.0077, 0.2034, 0.9479], ["O", 0.7284, 0.1956, 0.9145], ["O", 0.2816, 0.2732, 0.3657], ["O", 0.4915, 0.3881, 0.4794], ["O", 0.7223, 0.8678, 0.7637], ["O", 0.2743, 0.7627, 0.3171], ["O", 0.9692, 0.4608, 0.0072], ["O", 0.283, 0.8662, 0.0836], ["O", 0.7239, 0.2528, 0.1333], ["O", 0.7003, 0.3267, 0.346], ["O", 0.6431, 0.1848, 0.6915], ["O", 0.0545, 0.5324, 0.726], ["O", 0.7439, 0.5234, 0.1451], ["O", 0.6994, 0.0461, 0.2484], ["O", 0.5624, 0.3955, 0.0018], ["Hf", 0.3837, 0.3316, 0.0036], ["Hf", 0.0743, 0.081, 0.8251], ["O", 0.0453, 0.8588, 0.3646], ["O", 0.2623, 0.1972, 0.0697], ["O", 0.1933, 0.5347, 0.3589], ["O", 0.3788, 0.7845, 0.6813], ["Hf", 0.0918, 0.1518, 0.1286], ["O", 0.5514, 0.8035, 0.3476], ["Hf", 0.1119, 0.6874, 0.2662], ["Hf", 0.6389, 0.0994, 0.0534], ["Si", 0.0784, 0.0021, 0.3795], ["Hf", 0.8771, 0.7713, 0.465], ["O", 0.5364, 0.7244, 0.1228], ["O", 0.9597, 0.2821, 0.1854], ["O", 0.4113, 0.6065, 0.4843], ["O", 0.9905, 0.3546, 0.5059], ["Hf", 0.4149, 0.838, 0.2106], ["O", 0.2093, 0.6849, 0.8459], ["O", 0.4768, 0.1692, 0.002], ["Si", 0.7178, 0.7225, 0.7231], ["Hf", 0.0937, 0.5027, 0.5329], ["O", 0.107, 0.2224, 0.7]]}, "structure_after_r2scan": {"lattice_angstrom": [[10.852, -0.023, 0.064], [-0.023, 11.027, 0.046], [0.064, 0.046, 10.667]], "sites_fractional": [["O", 0.6519, 0.4174, 0.6425], ["O", 0.7946, 0.8177, 0.295], ["O", 0.7649, 0.7431, 0.0701], ["Hf", 0.0271, 0.7394, 0.7158], ["Hf", 0.8511, 0.8995, 0.1411], ["O", 0.1713, 0.0497, 0.2758], ["Hf", 0.7351, 0.0187, 0.6672], ["Hf", 0.8228, 0.1899, 0.294], ["O", 0.4567, 0.7228, 0.9001], ["O", 0.3326, 0.9378, 0.5144], ["Hf", 0.1294, 0.818, 0.986], ["O", 0.1352, 0.0667, 0.5088], ["O", 0.2373, 0.3987, 0.899], ["Hf", 0.347, 0.0297, 0.9827], ["O", 0.4421, 0.3254, 0.8067], ["O", 0.1325, 0.0138, 0.002], ["O", 0.7389, 0.958, 0.9984], ["Si", 0.3438, 0.7632, 0.8195], ["O", 0.5106, 0.9493, 0.0743], ["O", 0.9207, 0.0648, 0.1461], ["Hf", 0.3459, 0.4324, 0.3721], ["Hf", 0.3283, 0.1074, 0.4139], ["O", 0.2756, 0.1152, 0.8189], ["O", 0.4246, 0.9983, 0.2918], ["O", 0.1608, 0.6929, 0.5786], ["O", 0.413, 0.3905, 0.1881], ["O", 0.048, 0.8915, 0.8259], ["O", 0.5563, 0.5401, 0.3073], ["Hf", 0.6726, 0.6788, 0.2472], ["O", 0.7331, 0.6371, 0.4289], ["Hf", 0.5956, 0.9714, 0.4042], ["O", 0.152, 0.6355, 0.0837], ["Hf", 0.608, 0.4038, 0.1917], ["O", 0.757, 0.9256, 0.5049], ["Hf", 0.6321, 0.3305, 0.8176], ["Hf", 0.2838, 0.2917, 0.7084], ["Hf", 0.3984, 0.9953, 0.6904], ["O", 0.6012, 0.679, 0.6395], ["O", 0.2871, 0.8983, 0.8478], ["Hf", 0.3159, 0.7514, 0.5069], ["O", 0.5596, 0.9829, 0.5953], ["O", 0.5242, 0.1446, 0.4226], ["Hf", 0.6237, 0.2659, 0.5204], ["Hf", 0.8253, 0.5872, 0.9773], ["Hf", 0.5875, 0.5505, 0.5123], ["Hf", 0.9835, 0.1835, 0.558], ["O", 0.9566, 0.0892, 0.3834], ["O", 0.0114, 0.8129, 0.1314], ["O", 0.7905, 0.1732, 0.5017], ["O", 0.781, 0.425, 0.8896], ["O", 0.2457, 0.4142, 0.5724], ["O", 0.504, 0.9786, 0.8477], ["O", 0.9759, 0.6813, 0.9058], ["O", 0.8463, 0.6827, 0.6575], ["O", 0.9867, 0.632, 0.4047], ["O", 0.6967, 0.6558, 0.8618], ["Hf", 0.6034, 0.8213, 0.9561], ["Hf", 0.1145, 0.5324, 0.9137], ["O", 0.9747, 0.8572, 0.5933], ["O", 0.3616, 0.1633, 0.6009], ["Hf", 0.8689, 0.3015, 0.0076], ["O", 0.9126, 0.0857, 0.7106], ["O", 0.0105, 0.2034, 0.9482], ["O", 0.7335, 0.1963, 0.9153], ["O", 0.2748, 0.2699, 0.3627], ["O", 0.4883, 0.3835, 0.4792], ["O", 0.7119, 0.8593, 0.7677], ["O", 0.2737, 0.7623, 0.3157], ["O", 0.9711, 0.4615, 0.0074], ["O", 0.2853, 0.8673, 0.0805], ["O", 0.7245, 0.2536, 0.1358], ["O", 0.7011, 0.3286, 0.3498], ["O", 0.6418, 0.1827, 0.6946], ["O", 0.0573, 0.5362, 0.725], ["O", 0.742, 0.5248, 0.1444], ["O", 0.7, 0.046, 0.249], ["O", 0.5637, 0.3933, 0.001], ["Hf", 0.3842, 0.3297, 0.005], ["Hf", 0.0744, 0.0806, 0.8247], ["O", 0.04, 0.8598, 0.364], ["O", 0.2639, 0.1945, 0.0695], ["O", 0.1895, 0.5345, 0.3555], ["O", 0.3865, 0.7889, 0.6779], ["Hf", 0.0919, 0.1504, 0.1304], ["O", 0.5439, 0.8021, 0.3535], ["Hf", 0.1116, 0.6881, 0.2682], ["Hf", 0.6415, 0.0996, 0.0555], ["Si", 0.0762, 0.9997, 0.3853], ["Hf", 0.8722, 0.7724, 0.4663], ["O", 0.5396, 0.7269, 0.1223], ["O", 0.9612, 0.2797, 0.1879], ["O", 0.4089, 0.6006, 0.4879], ["O", 0.9897, 0.3549, 0.5076], ["Hf", 0.4162, 0.8376, 0.2085], ["O", 0.2136, 0.6895, 0.8453], ["O", 0.48, 0.1698, 0.0064], ["Si", 0.7144, 0.7161, 0.723], ["Hf", 0.0883, 0.5043, 0.5319], ["O", 0.1068, 0.2232, 0.7004]]}, "run_times": ["r²SCAN and HSE06 on the channel's crystal in our DFT code (8 atoms): 8 s on 16 vCPUs (Intel Xeon).", "melt, quench and vibrations of the glass with PET-MAD, 6 runs (99 atoms): 1,576 to 2,757 s each on 4 vCPUs (AMD EPYC).", "r²SCAN relaxation of the glass in our DFT code, 6 runs (99 atoms): 158 to 299 s each on 16 vCPUs (AMD EPYC, Intel Xeon).", "levels of the glass in our DFT code, once with HSE06 and twice with dielectric-dependent PBE0, 6 runs (99 atoms): 419 to 753 s each on 16 vCPUs (AMD EPYC, Intel Xeon).", "melt and quench of the insulator on the channel with PET-MAD, 10 runs (273 atoms): 605 to 1,688 s each on 16 vCPUs (AMD EPYC, Intel Xeon).", "r²SCAN relaxation of the stack in our DFT code, 10 runs (369 atoms): 255 to 599 s each on 16 vCPUs (Intel Xeon)."]}